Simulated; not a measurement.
{"formula": "Bi2Pt2O7", "space_group": "Fd-3m", "property": "point defect", "of": {"defect": "N on O's site", "site": ["O", "48f", 0.4183, 0.125, 0.125]}, "method": {"name": "r²SCAN supercell at one k-point, searched from several starting structures in PBEsol, corrected for its size, and set against HSE06's band edges", "program": "VASP 6.6.1, with our DFT code for the band edges and the permittivity, and pydefect 0.10.1 for the correction", "known_error": "Twenty-four acceptors' levels were 0.26 eV from measured ones on average, and mostly too deep; formation energies were 0.5 eV off for Schottky and Frenkel pairs, nearly all in halides, and a like calculation of neutral oxygen vacancies was 0.8 eV off."}, "notes": ["This method has missed carriers that trap themselves on low-spin Co in its oxides, so it may miss one on Pt here, and a level near a band edge may in truth be deeper.", "Only the nearest neighbours are listed, so longer bonds may be left out.", "The remaining notes are on the crystal's structure and ground state.", "The ground state's two gaps alone don't show whether spin–orbit coupling has inverted the bands.", "With spin–orbit coupling a gap in r²SCAN is usually too narrow, unless the bands are inverted, so it needn't be nearer the real one than the gap without."], "caution": "Some of these results are doubtful; see the notes after them.", "values": {"host_band_gap_eV": 2.09, "stable_charges": [0, -1], "transition_levels": [{"charges": "0/-1", "above_valence_band_eV": 0.26, "below_conduction_band_eV": 1.83}], "formation_energy_with_fermi_level_at_valence_band_top_eV": {"0": 3.49, "-1": 3.75}, "formation_energy_with_fermi_level_in_mid_gap_eV": 2.71, "growth_for_these_energies": {"chemical_potentials_from_elements_at_0_K_eV": {"N": -1.03, "O": -1.08}, "in_equilibrium_with": ["the phases into which the crystal would decompose, in its place", "N₂ gas at 1000 K and 1 bar", "solid Bi₂O₃ from the Materials Project", "solid BiPt₂O₄ from our own calculations", "solid Bi₃Pt₃O₁₁ from the Materials Project"]}, "unpaired_electrons": {"0": 1, "-1": 0}}, "structure": {"origin_choice": 2, "cell": {"a": 10.423}, "sites": [["Bi", "16c", 0, 0, 0], ["Pt", "16d", 0.5, 0.5, 0.5], ["O", "8a", 0.125, 0.125, 0.125], ["O", "48f", 0.4183, 0.125, 0.125]], "relaxed_in": "r²SCAN", "starting_structure": "a calculated one from the Materials Project"}, "ground_state": {"method": "r²SCAN", "program": "our DFT code", "energy_above_hull_meV_per_atom": 11, "magnetic_order": "none"}, "notes_on_the_results": {"notes": ["Charges from +1 to −1 were calculated, in a supercell of 88 atoms whose images lie 10.4 Å apart. There, at one mean-value k-point, away from Γ, VASP relaxed nine defect structures with PBEsol, and then, with r²SCAN, the best at each charge that the defect held. A relaxation stops, often at its first step in the second functional, once it is predicted to gain under 4 meV more in the first or 8 meV in the second, and that gain is counted. One that runs out of steps may have up to 50 meV left. The size correction (after Kumagai and Oba) uses a static permittivity of 34. Of two sites it is on the one that is lowest at a charge of −1, by 1.02 eV in PBEsol. Its other charges were started only there, and on another site its levels may differ.", "Aligned by the mean electrostatic potential, HSE06's valence-band top lies 0.71 eV below r²SCAN's, and its conduction-band bottom 0.39 eV above r²SCAN's, whose gap is 0.99 eV with the supercell's settings. These values leave out spin–orbit coupling, which narrows the ground state's gap by 0.25 eV. Unless it is said below, a deep level stays put while those edges move, so its depth changes by that edge's shift.", "At a charge of 0 the hole has a wide orbital made of the band's own states, so that hole's energy is counted from the valence-band top, and moves with it from r²SCAN to HSE06.", "At a charge of −1, it has 2 Pt at 2.01 Å and 2 Bi at 2.40 Å, where O had 2 Pt at 2.03 Å and 2 Bi at 2.54 Å. At a charge of 0, with one unpaired electron, it has 2 Pt at 1.99 Å and 2 Bi at 2.44 Å, where O had 2 Pt at 2.03 Å and 2 Bi at 2.54 Å.", "By these energies the crystal can't form from O₂ at 1000 K and 1 bar (−1.10 eV for O), so, of the growths that its competing phases allow, the one that needs the least of that gas is taken, whether or not it is the best. These energies put the crystal 11 meV per atom above its competing phases of other formulas, which is within the functional's error, so it is taken as level with them, which narrows the chemical potentials' range or fixes them.", "The following capture's numbers are only for information, and aren't settled, since a carrier has a wide orbital, which so small a cell confines. At a charge of 0 the defect can capture an electron from the conduction-band bottom, which frees 1.83 eV. The atoms then move, by 0.9 amu^½ Å in mass-weighted distance, and give 0.20 eV to phonons, so the emission peaks at 1.64 eV. Of that relaxation, 0.13 eV is the correction for the cell's size, mostly for the ions' polarisation beyond it. The motion and its forces are only those within the cell. They relax too little within the cell for the phonons' energy to be told from noise, but by a classical estimate the band is 0.24 eV wide at half its height at 300 K. As it came, that energy is 50 meV, for a Huang–Rhys factor of 3.9, which is only for information. The two states' parabolas cross 3.4 eV up, which is the classical barrier to capture without light. Any error in HSE06's gap passes into these energies.", "With the Fermi level at the valence-band top, the formation energy is 3.52 eV at a charge of +1. By these runs that charge is never stable, and in a larger cell the defect may not keep it.", "The remaining notes are on the crystal's structure and ground state.", "In our tests on compounds of Rh, Ir, Pd, Pt or Au with oxygen or a halogen, so narrow a gap in r²SCAN was typically 45 to 65% narrower than HSE06's, which may itself be too wide."]}, "run_times": {"this_property": ["Our DFT code, HSE06 single point (22 atoms, 4×4×4 k-mesh): 23 s on 16 vCPUs (AMD EPYC).", "Our DFT code, r²SCAN single point with band energies (22 atoms, 4×4×4 k-mesh, bands at 4 k-points): 14 s on 4 vCPUs (Intel Xeon).", "Our DFT code, r²SCAN DFPT Γ-point phonons, permittivity and Born charges with their ground state (22 atoms, 5×5×5 k-mesh, further k-points of its own for the field's response): 86 s on 16 vCPUs (AMD EPYC).", "Our DFT code, r²SCAN DFPT Γ-point phonons with their ground state (22 atoms, 7×7×7 k-mesh): 2.9 min on 16 vCPUs (AMD EPYC).", "pydefect, finite-size charge corrections, 11 runs: 2 to 3 s each on 4 vCPUs (AMD EPYC), summing to 24 s.", "Its runs, timed or not, include those on the perfect crystal, and any on an element, but not those behind its hull of competing phases."]}}